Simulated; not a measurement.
{"formula": "HfZn2", "space_group": "P6_3/mmc", "property": "surface energy and work function", "of": {"face": "(1 0 -1 0)", "terminations": ["Hf4Zn2, with 2 Zn at 0.72 Å beneath it as cut", "2 Zn, with Hf2Zn3 at 0.76 Å beneath it as cut"]}, "method": {"name": "r²SCAN on a slab", "program": "dft", "known_error": "In our r²SCAN tests on four faces of Fe and Ni, work functions were 0.25 to 1.0 eV too low, and Fe's mean surface energy matched measurement; other magnets' are untested."}, "notes": ["The slab was started in the crystal's magnetic order, and no other was tried at the face.", "The surface stress is rough: in our test on one face of a metal, it went from 0.8 to 1.9 N/m with the mesh and the thickness.", "The moments are sizes, for each element's outermost atoms, however deep those lie. Each is within a sphere whose radius is about 0.4 of its atom's shortest bond, so a change in that bond at the face changes the value by that alone.", "The cut breaks 39.3 Hf–Zn (3.01 to 3.04 Å), 11.6 Zn–Zn (2.50 to 2.60 Å) and 6.9 Hf–Hf (3.17 Å) bonds per nm², for the two new faces together.", "The slab's two sides differ, so its energy and stress are their means, and any pair of numbers is in the order of the terminations.", "The slab is bare and stoichiometric. A learned potential (PET-OMat) chose its cut and starting positions, from which r²SCAN relaxed it, with its middle held. A reconstruction may have been missed, and no other thickness was tried.", "The values leave out spin–orbit coupling.", "The remaining notes are on the crystal's structure and ground state.", "r²SCAN can give a metal moments that are too large, or that the real one lacks, and can choose the wrong order."], "values": {"mean_surface_energy_J_per_m2": 1.81, "work_function_eV": [3.74, 4.18], "mean_tensile_surface_stress_averaged_over_directions_N_per_m": 1.5, "outer_atoms_move_out_from_slab_middle_A": [{"Hf": -0.16, "Zn": 0.05}, {"Zn": -0.1}], "moment_within_spheres_of_topmost_atoms_μB": [{"Hf": 0.49}, {"Hf": 0.46}], "their_moment_within_spheres_in_the_crystal_μB": [{"Hf": 0.61}, {"Hf": 0.59}]}, "structure": {"cell": {"a": 5.163, "c": 16.761}, "sites": [["Hf", "4e", 0, 0, 0.0921], ["Hf", "4f", "1/3", "2/3", 0.1562], ["Zn", "4f", "1/3", "2/3", 0.627], ["Zn", "6g", 0.5, 0, 0], ["Zn", "6h", 0.8384, 0.6768, 0.25]], "relaxed_in": "r²SCAN", "starting_structure": "a calculated one from the Materials Project", "slab": {"atoms": 72, "thickness_A": 13.4, "surface_cell": {"a": 5.16, "b": 16.76, "gamma": 90.0}}}, "ground_state": {"method": "r²SCAN", "program": "dft", "energy_above_hull_meV_per_atom": 0, "magnetic_order": "ferromagnetic"}, "notes_on_the_results": {"notes": ["Another cut of this face gives 1.8 J/m², as the mean of its two sides.", "Another cut of this face gives 1.8 J/m²."]}, "run_times": {"this_property": ["The learned potential PET-OMat, first guess at the structure, which DFT may not use (24 atoms): 9 s on 4 vCPUs (AMD EPYC).", "The learned potential PET-OMat, screening and relaxations of candidate slabs, 3 runs (at most 96 atoms): from 51 s (1 face) to 96 s (6 faces) on 16 vCPUs (Intel Xeon), summing to 3.4 min.", "r²SCAN relaxation in a fixed cell, 2 runs (24 atoms, 49 k-points, spin-polarised, cell with vacuum): 2.6 min (5 steps) and 4.5 min (4 steps) on 4 vCPUs (Intel Xeon Platinum 8488C).", "r²SCAN relaxation in a fixed cell, 5 runs (72 atoms, 21 k-points, spin-polarised, cell with vacuum): from 5.0 min (4 steps) to 27 min (5 steps) on 16 vCPUs (Intel Xeon), summing to 68 min.", "r²SCAN single point, 5 runs (spin-polarised): from 37 s (24 atoms, 121 k-points, cell with vacuum) to 9.9 min (24 atoms, 660 k-points) on 16 vCPUs, summing to 27 min.", "r²SCAN single point (24 atoms, 121 k-points, spin-polarised, cell with vacuum): 5.9 min on 4 vCPUs (Intel Xeon Platinum 8488C).", "r²SCAN single point, 3 runs (spin-polarised): from 10 s (24 atoms, 660 k-points) to 28 s (72 atoms, 44 k-points, cell with vacuum) on one H100 GPU, summing to 56 s.", "r²SCAN single point (72 atoms, 44 k-points, spin-polarised, cell with vacuum): 18 min on 32 vCPUs (Intel Xeon).", "Together these used 37 vCPU-hours and 56 s of an H100.", "These runs were for 7 cuts of its faces together."]}}